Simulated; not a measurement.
{"formula": "Zr2I3Cl3", "space_group": "P-62m", "property": "spin–orbit splittings at the band edges", "method": {"name": "r²SCAN with spin–orbit coupling", "program": "dft", "known_error": "In our tests on 11 semiconductors with no atom heavier than tellurium, r²SCAN's split-off energies were typically 5% under the measured ones (in Carrier and Wei, arXiv:cond-mat/0403409), while its gaps are usually too narrow, and its spin splittings have had only one test against measurement (Sakano et al., arXiv:1205.3005)."}, "notes": ["The bands, and so the gap, were made self-consistent with spin–orbit coupling, with no atom moved.", "Coordinates of k are in the reciprocal axes of the conventional cell."], "caution": "The crystal's structure or ground state is in some doubt; see the notes after the results.", "values": {"r²SCAN_gap_without_the_coupling_eV": 0.35, "r²SCAN_gap_with_the_coupling_eV": 0.34, "valence_top_at": "near k = (0.31, 0, 0.5)", "conduction_bottom_at": "near k = (0.5, 0, 0.08)", "valence_spin_splitting_meV": 3, "conduction_spin_splitting_meV": 6, "conduction_spin_splitting_coefficient_α_eV_Å": "under 0.05"}, "structure": {"cell": {"a": 7.169, "c": 6.272}, "sites": [["Zr", "2e", 0, 0, 0.2445], ["I", "3f", 0.3398, 0, 0], ["Cl", "3g", 0.7186, 0, 0.5]], "relaxed_in": "r²SCAN+rVV10", "starting_structure": "a calculated one from the Open Quantum Materials Database"}, "ground_state": {"method": "r²SCAN+rVV10", "program": "dft", "energy_above_hull_meV_per_atom": 22, "magnetic_order": "none"}, "notes_on_the_results": {"notes": ["Without the coupling, neither edge is a threefold level that lies clear of the other bands, so no split-off energy is given.", "Spins at the valence edge: the band's two branches lie 2.9 meV apart. The edge lies 0.190 Å⁻¹ from L, where time reversal makes them meet, and 7.2 meV higher than the band there. That is more than the splitting, so the edge has been moved by something else, and no linear coefficient describes it. Close to L the band's branches part by 2αk, with α of 0.05 eV Å along [0 0 1], under 0.05 along [2 1 0], and next to nothing at right angles to both, which doesn't count as the edge's.", "Spins at the conduction edge: the band's two branches lie 5.9 meV apart. The edge lies 0.083 Å⁻¹ from M, where time reversal makes them meet, and under 1 meV lower than the band there. Near M they have no splitting that is linear in k, or one with a coefficient under 0.05 eV Å. The fit gives about 0.035, which is too small to be resolved here.", "The remaining notes are on the crystal's structure and ground state.", "In r²SCAN+rVV10, a gap as narrow as this crystal's is often half the real one, or less."]}, "run_times": {"this_property": ["r²SCAN single point, 2 runs (8 atoms): 13 s (4×4×4 k-mesh) and 17 s (162 k-points) on 4 vCPUs (Intel Xeon).", "r²SCAN single point with band energies, 3 runs (8 atoms, 5×5×5 k-mesh): from 13 s (bands at 9 k-points) to 40 s (bands at 70 k-points) on 4 vCPUs (Intel Xeon), summing to 82 s.", "r²SCAN+SOC single point with band energies (8 atoms, 80 k-points, with a search for the band edges over many further k-points): 49 s on 16 vCPUs (Intel Xeon).", "Together these used 21 vCPU-minutes."]}}